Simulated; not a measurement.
{"material": "amorphous SiO₂/largely crystalline HfO₂ with an oxide layer of 50% Ag and 50% Lu, at 10.9×10¹⁴ cations/cm²", "family": "thinner and thicker dipole layers between amorphous silica and largely crystalline hafnia", "design": {"dopant": "Lu", "codopant": "Ag", "share": 50, "cations": 12}, "added_cations_1e14_per_cm2": {"Ag": 5.44, "Lu": 5.44}, "method": "Learned potentials made this structure. NEP89 quenched the two films, and PET-MAD relaxed them, and then, with every mass set to 25 u, melted the middle of the stack at 5000 K, held it at 3200 K for 4.5 ps, cooled it to 1400 K in 9 ps and then to 100 K, and relaxed it. r²SCAN at 500 eV (PAW, Γ point, dipole correction) then relaxed it for up to 12 steps, towards 0.12 eV/Å. Atoms tagged 0 stayed where the potentials put them, and those tagged 2 moved as one body. The undoped stacks' and crystalline oxides' values were calculated beforehand in the DFT code, with the same PAW files. A threshold shift is the vacuum step of a blank, which is the same stack with a layer of HfO₂, less this stack's. The blank's layer has as many cations as this one. What HSE06 adds to the blank is taken from a blank with eight. No cell was tested for whether bonds still join the silica to the hafnia.", "check_against_measurements": "At this dose the method failed its check. With La, Al and Y, mean shifts from the blank were 0.37 V off, where predicting no shift gives 0.29, though the three came out in the measured order. From the stack with no layer, which wasn't the check's zero, they were 0.20 V off. The measured values were interpolated or scaled from other doses, and the other elements and quantities are unchecked at this one. No measured shift was compared for Ag. No measured shift was compared for Lu.", "limits": "There is no silicon channel, gate metal or fixed charge, and the layer was put at the interface by hand. The potentials have no explicit long-range electrostatics. PET-MAD's energies favour large dipoles more than r²SCAN's do, so it probably exaggerates differences between layers. The slab's free faces can set its gap. The melt's height is fixed by an assumed volume for each oxide, which the added thickness mostly repeats.", "note": "This is one small glass. Its step scatters from glass to glass by 0.6 to 1.2 V, depending on the layer, so only the mean of many is a prediction. A state's shares are as the DFT code divides it among the atoms, and another division would give other shares.", "zero_of_the_shifts": "The blank only adds HfO₂ to HfO₂, which should shift nothing, yet its vacuum step lies 0.41 ± 0.05 V from that of the stack with no layer, for an unknown cause. So the zero of these shifts is unsure by about that much, and those from the blank were mostly more negative than the measured ones.", "threshold_shift_of_all_cells_V": {"mean": -1.001, "standard_error": 0.092, "cells": 122, "mean_from_the_stack_with_no_layer": -0.573}, "r2SCAN": {"vacuum_step_hafnia_less_silica_eV": 0.393, "slab_gap_eV": 1.839, "highest_filled_state_shares": {"O": 0.44, "Si": 0.0, "Hf": 0.01, "Lu": 0.03, "Ag": 0.51}, "lowest_empty_state_shares": {"O": 0.41, "Si": 0.04, "Hf": 0.0, "Lu": 0.03, "Ag": 0.52}, "threshold_shift_V": -2.239, "largest_force_left_eV_per_angstrom": 0.106, "dopants": {"Ag": {"effective_coordination_number": 3.01, "oxygen_bond_angstrom": 2.287, "share_of_its_oxygens_on_Si": 0.53, "share_of_its_oxygens_on_Hf": 0.35}, "Lu": {"effective_coordination_number": 4.67, "oxygen_bond_angstrom": 2.182, "share_of_its_oxygens_on_Si": 0.39, "share_of_its_oxygens_on_Hf": 0.48}}, "Si_O_Si_bridges": 44, "oxygens_on_one_Si": 8, "O_O_bonds": 0}, "structure_from_the_learned_potentials": {"cell_angstrom": [10.5, 10.5, 30.0], "elements": "O O Si O O O O Si Si O O Si O O O Si O O Si Si Si O O Si O O O Si O O Si Si O O O O O Si Si O O O Si Si O O Si O O Si O O O O O O O O O Si O Si Si O O O O Si Si O O Si O Hf O Hf O Hf Hf O O Hf Hf O O O O Hf O O O O O O O Hf O Hf O Hf O Hf O O Hf O O Hf O O O Hf O Hf O O O O O Hf O O O Hf O O O O Hf Hf O Hf Hf Hf O O O Hf O O O O O Hf Lu Ag O O Lu Ag Ag O O Ag O Ag O O O Ag Lu Lu Lu O Lu O O O", "tags": "011101000101001110010010000011001100010010101110111010100001101011110111112211121121222211222112111112122111222222221111121112121221121222211222111111111111111111111111", "positions_angstrom": [[2.293, 9.936, 7.32], [7.877, 0.727, 10.307], [1.927, 7.727, 13.315], [3.283, 6.915, 12.88], [10.026, 10.475, 7.525], [7.373, 7.889, 12.764], [7.614, 9.796, 6.216], [3.198, 8.731, 6.725], [0.568, 2.601, 8.793], [1.522, 0.698, 14.382], [9.346, 1.275, 5.428], [5.142, 0.474, 12.357], [1.461, 1.271, 8.8], [9.196, 4.045, 5.559], [2.54, 2.821, 12.692], [6.34, 6.701, 9.828], [5.513, 7.912, 14.638], [6.15, 9.936, 8.372], [1.002, 10.329, 8.219], [4.009, 3.108, 12.197], [3.392, 6.002, 7.602], [3.493, 7.612, 7.878], [8.902, 2.548, 12.229], [0.441, 7.893, 5.925], [5.853, 1.203, 6.41], [0.282, 7.858, 7.567], [1.754, 5.787, 7.668], [6.083, 5.442, 6.867], [6.848, 8.241, 10.101], [5.323, 0.257, 10.753], [0.398, 6.431, 8.377], [9.341, 2.633, 6.349], [7.679, 6.183, 10.743], [3.921, 3.091, 10.544], [2.081, 8.043, 5.653], [0.166, 2.857, 7.251], [4.703, 9.292, 6.244], [2.988, 4.187, 9.816], [6.062, 10.117, 6.755], [10.09, 9.16, 5.344], [2.721, 5.379, 10.885], [6.029, 2.026, 8.871], [3.923, 5.935, 11.804], [9.2, 10.286, 6.12], [0.906, 9.401, 9.57], [1.509, 3.737, 9.406], [0.405, 8.288, 10.632], [9.614, 5.577, 7.781], [10.408, 0.717, 11.587], [2.916, 10.436, 14.264], [9.745, 2.468, 9.696], [6.267, 6.156, 8.31], [4.599, 4.641, 12.594], [4.55, 5.86, 6.4], [6.215, 10.167, 13.196], [10.116, 6.56, 5.413], [7.469, 5.895, 6.094], [5.995, 3.833, 6.871], [8.076, 2.392, 7.328], [6.404, 0.576, 9.583], [4.036, 0.348, 15.322], [9.087, 5.544, 6.205], [9.188, 1.548, 10.958], [3.85, 4.76, 8.571], [9.36, 8.415, 11.076], [1.375, 8.355, 11.911], [5.028, 6.482, 10.744], [7.91, 7.797, 11.281], [6.465, 2.39, 7.353], [5.177, 2.082, 12.649], [0.461, 6.793, 9.928], [6.692, 8.817, 13.994], [6.33, 4.519, 21.012], [8.068, 0.632, 20.513], [4.584, 0.418, 22.647], [8.076, 1.68, 24.226], [1.136, 7.333, 18.806], [1.092, 5.889, 20.42], [2.868, 3.223, 19.244], [6.322, 2.831, 24.654], [2.926, 1.78, 20.706], [6.322, 8.497, 19.222], [9.822, 4.266, 23.123], [4.514, 9.894, 18.984], [4.583, 5.668, 22.641], [9.829, 0.389, 24.6], [1.072, 0.423, 22.642], [4.578, 6.927, 24.223], [4.635, 4.484, 19.039], [9.806, 9.763, 20.954], [9.831, 8.081, 24.653], [8.079, 8.396, 22.839], [4.581, 8.395, 22.834], [8.087, 9.811, 18.957], [7.989, 4.53, 19.021], [4.577, 1.68, 24.226], [7.723, 5.929, 15.4], [4.54, 5.909, 20.48], [1.096, 9.864, 19.054], [6.341, 3.251, 19.43], [2.848, 9.767, 20.998], [1.073, 1.68, 24.224], [4.467, 7.287, 18.854], [1.073, 3.147, 22.833], [1.075, 6.931, 24.219], [2.798, 7.035, 20.743], [7.982, 2.031, 18.924], [9.799, 3.19, 19.23], [6.332, 0.39, 24.597], [4.576, 3.142, 22.831], [2.825, 5.638, 24.585], [9.829, 9.518, 23.126], [8.072, 5.673, 22.642], [2.824, 4.261, 23.12], [8.073, 3.146, 22.835], [1.067, 5.671, 22.639], [6.16, 8.384, 17.243], [2.797, 4.523, 20.936], [9.859, 7.038, 20.625], [9.864, 8.536, 19.197], [0.53, 3.801, 14.617], [2.826, 8.078, 24.651], [6.32, 9.768, 20.944], [4.625, 0.66, 20.566], [6.331, 1.822, 20.858], [6.326, 5.638, 24.599], [9.87, 4.53, 20.888], [6.326, 8.08, 24.656], [2.79, 8.536, 19.317], [6.332, 9.513, 23.128], [8.084, 0.422, 22.644], [1.056, 0.691, 20.565], [8.096, 5.928, 20.468], [6.324, 4.265, 23.125], [9.997, 3.038, 17.191], [9.824, 2.832, 24.653], [2.826, 0.389, 24.593], [8.078, 6.928, 24.227], [2.825, 2.83, 24.651], [6.308, 7.007, 20.641], [2.913, 8.94, 17.163], [1.078, 8.398, 22.829], [9.822, 5.639, 24.595], [2.829, 9.514, 23.126], [1.27, 7.811, 16.31], [8.206, 4.402, 11.739], [3.624, 10.472, 12.74], [9.746, 1.773, 20.752], [4.385, 7.497, 16.462], [9.646, 5.468, 14.084], [6.309, 5.37, 13.93], [8.084, 7.301, 18.839], [1.069, 2.121, 19.157], [8.639, 4.352, 16.362], [0.786, 7.07, 14.204], [2.152, 0.6, 11.105], [2.561, 6.131, 16.355], [7.869, 9.192, 15.0], [2.767, 2.701, 17.218], [9.107, 0.799, 17.124], [3.632, 0.691, 17.293], [8.0, 7.738, 16.482], [1.415, 4.158, 16.486], [9.904, 8.473, 17.1], [0.605, 2.226, 13.293], [2.525, 8.813, 14.411], [4.726, 1.949, 18.832], [1.176, 4.596, 18.818]]}, "structure_after_r2SCAN": {"cell_angstrom": [10.5, 10.5, 30.0], "elements": "O O Si O O O O Si Si O O Si O O O Si O O Si Si Si O O Si O O O Si O O Si Si O O O O O Si Si O O O Si Si O O Si O O Si O O O O O O O O O Si O Si Si O O O O Si Si O O Si O Hf O Hf O Hf Hf O O Hf Hf O O O O Hf O O O O O O O Hf O Hf O Hf O Hf O O Hf O O Hf O O O Hf O Hf O O O O O Hf O O O Hf O O O O Hf Hf O Hf Hf Hf O O O Hf O O O O O Hf Lu Ag O O Lu Ag Ag O O Ag O Ag O O O Ag Lu Lu Lu O Lu O O O", "tags": "011101000101001110010010000011001100010010101110111010100001101011110111112211121121222211222112111112122111222222221111121112121221121222211222111111111111111111111111", "positions_angstrom": [[2.293, 9.936, 7.32], [7.862, 0.708, 10.279], [1.906, 7.643, 13.295], [3.288, 6.891, 12.835], [10.026, 10.475, 7.525], [7.392, 7.752, 12.714], [7.614, 9.796, 6.216], [3.198, 8.731, 6.725], [0.568, 2.601, 8.793], [1.528, 0.627, 14.343], [9.346, 1.275, 5.428], [5.108, 0.36, 12.343], [1.461, 1.271, 8.8], [9.196, 4.045, 5.559], [2.487, 2.681, 12.568], [6.339, 6.641, 9.842], [5.508, 7.731, 14.538], [6.15, 9.936, 8.372], [1.002, 10.329, 8.219], [3.978, 3.008, 12.171], [3.392, 6.002, 7.602], [3.493, 7.612, 7.878], [8.884, 2.494, 12.202], [0.441, 7.893, 5.925], [5.853, 1.203, 6.41], [0.282, 7.858, 7.567], [1.754, 5.787, 7.668], [6.083, 5.442, 6.867], [6.783, 8.194, 10.112], [5.298, 0.225, 10.728], [0.398, 6.431, 8.377], [9.341, 2.633, 6.349], [7.732, 6.143, 10.661], [3.955, 3.069, 10.516], [2.081, 8.043, 5.653], [0.166, 2.857, 7.251], [4.703, 9.292, 6.244], [3.0, 4.161, 9.814], [6.062, 10.117, 6.755], [10.09, 9.16, 5.344], [2.718, 5.34, 10.884], [6.029, 2.026, 8.871], [3.921, 5.848, 11.83], [9.2, 10.286, 6.12], [0.925, 9.376, 9.548], [1.52, 3.732, 9.382], [0.391, 8.285, 10.619], [9.614, 5.577, 7.781], [10.388, 0.644, 11.508], [2.9, 10.331, 14.218], [9.739, 2.458, 9.682], [6.267, 6.156, 8.31], [4.528, 4.534, 12.638], [4.55, 5.86, 6.4], [6.188, 10.014, 13.134], [10.116, 6.56, 5.413], [7.469, 5.895, 6.094], [5.995, 3.833, 6.871], [8.076, 2.392, 7.328], [6.385, 0.571, 9.583], [4.066, 0.235, 15.223], [9.087, 5.544, 6.205], [9.176, 1.51, 10.93], [3.85, 4.76, 8.571], [9.328, 8.425, 10.983], [1.325, 8.309, 11.917], [5.069, 6.332, 10.781], [7.912, 7.753, 11.23], [6.465, 2.39, 7.353], [5.126, 1.971, 12.653], [0.457, 6.78, 9.925], [6.684, 8.662, 13.939], [6.514, 4.268, 20.902], [8.249, 0.394, 20.419], [4.769, 0.16, 22.545], [8.261, 1.422, 24.124], [1.281, 7.106, 18.679], [1.262, 5.639, 20.323], [3.056, 2.98, 19.164], [6.507, 2.573, 24.553], [3.118, 1.534, 20.609], [6.51, 8.253, 19.149], [10.007, 4.007, 23.021], [4.69, 9.627, 18.9], [4.768, 5.409, 22.539], [10.014, 0.131, 24.498], [1.257, 0.165, 22.54], [4.763, 6.669, 24.121], [4.82, 4.234, 18.94], [10.015, 9.515, 20.847], [10.016, 7.822, 24.551], [8.264, 8.137, 22.738], [4.765, 8.136, 22.732], [8.243, 9.537, 18.913], [8.172, 4.285, 18.916], [4.761, 1.422, 24.124], [7.793, 5.762, 15.389], [4.722, 5.647, 20.387], [1.309, 9.643, 18.938], [6.531, 2.993, 19.332], [3.032, 9.516, 20.898], [1.258, 1.422, 24.122], [4.638, 7.024, 18.773], [1.258, 2.889, 22.731], [1.26, 6.672, 24.118], [2.962, 6.786, 20.641], [8.183, 1.78, 18.848], [9.965, 2.926, 19.151], [6.517, 0.131, 24.495], [4.76, 2.883, 22.729], [3.01, 5.38, 24.483], [10.013, 9.259, 23.024], [8.256, 5.415, 22.54], [3.009, 4.003, 23.018], [8.258, 2.888, 22.733], [1.252, 5.413, 22.538], [6.326, 8.139, 17.163], [2.98, 4.276, 20.832], [10.039, 6.794, 20.542], [10.027, 8.306, 19.141], [0.634, 3.717, 14.553], [3.011, 7.82, 24.549], [6.484, 9.52, 20.853], [4.815, 0.407, 20.48], [6.51, 1.577, 20.762], [6.511, 5.38, 24.497], [10.057, 4.282, 20.778], [6.511, 7.821, 24.554], [2.971, 8.284, 19.243], [6.516, 9.255, 23.026], [8.269, 0.164, 22.542], [1.251, 0.45, 20.473], [8.283, 5.673, 20.364], [6.509, 4.006, 23.023], [10.19, 2.801, 17.109], [10.008, 2.573, 24.551], [3.011, 0.13, 24.491], [8.262, 6.669, 24.125], [3.01, 2.571, 24.549], [6.499, 6.754, 20.534], [3.107, 8.682, 17.071], [1.263, 8.139, 22.727], [10.007, 5.381, 24.493], [3.014, 9.255, 23.024], [1.418, 7.6, 16.301], [8.196, 4.371, 11.749], [3.589, 10.342, 12.683], [9.938, 1.52, 20.67], [4.554, 7.2, 16.444], [9.679, 5.329, 14.039], [6.349, 5.221, 13.931], [8.295, 7.05, 18.717], [1.253, 1.88, 19.066], [8.768, 4.141, 16.325], [0.821, 6.912, 14.189], [2.147, 0.582, 11.084], [2.708, 5.904, 16.285], [7.875, 9.032, 14.916], [2.942, 2.464, 17.126], [9.888, 0.436, 17.074], [3.782, 0.449, 17.24], [8.178, 7.6, 16.402], [1.582, 3.929, 16.436], [10.069, 8.461, 17.011], [0.555, 2.129, 13.281], [2.464, 8.738, 14.382], [4.908, 1.697, 18.736], [1.38, 4.365, 18.709]]}, "run_times": ["melt and quench of 2 cells with the learned potential PET-MAD, 64 runs (168 atoms): 2,308 to 5,326 s each on 4 vCPUs (AMD EPYC, Intel Xeon).", "r²SCAN relaxation, 125 runs (168 atoms): 147 to 1,434 s each on 16 vCPUs (AMD EPYC, Intel Xeon).", "HSE06 single point, 4 runs (168 atoms): 546 to 1,213 s each on 16 vCPUs (AMD EPYC, Intel Xeon)."]}